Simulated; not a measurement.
{"material": "amorphous SiTiO₄ on Si", "family": "amorphous insulators on silicon, germanium and other cubic channels", "design": {"channel": "Si", "host": "Si", "guest": "Ti", "share": 0.5, "nitrogen": 0}, "what": "one periodic stack of amorphous SiTiO₄ and Si(001), with two interfaces", "formula": "Ti20O96Si108", "method": "A stack is periodic, with two abrupt interfaces on Si(001), and has no native oxide, interlayer, hydrogen or fixed charge. The insulator has just enough extra anions to take the electrons of the faces' cut bonds. The insulator was melted and quenched between the faces by the learned potential PET-MAD, with every mass set to 25 u, under restraints that keep the channel whole, its back bonds free of anions, the anions apart and the film unpolarised. Then r²SCAN relaxed it for up to about eight steps at one k-point, with the channel's inner planes held, and lined up the two sides by the potentials at their atoms. The insulator's edges are medians over 6 cells of the glass alone, which PET-MAD quenched and r²SCAN relaxed. They are from PBE0 with 1/ε∞ of exact exchange, in one snapshot of PET-MAD's zero-point and 300 K vibrations. The channel's edges are HSE06's at r²SCAN's lattice, with the valence edge raised as spin–orbit coupling raises r²SCAN's. The code is our DFT code, but for the channel's lattice and spin–orbit shift and the glass's ε∞, which are VASP's.", "check_against_measurements": {"summary": "This method failed its check, against internal photoemission from one group on 12 channels and photoemission from seven groups on silicon. Between channels, a change in the insulator's conduction edge over the channel's valence edge was 0.68 eV off (root mean square), where 0.5 was allowed and predicting no change gives 0.70. A change of insulator was 0.69 eV off for electrons, against 0.64, and 0.87 for holes, against 0.92. Without silica, both were about twice as far off as predicting no change. Against internal photoemission, the conduction edges of insulators other than silica lay 0.5 eV too low on silicon, on average, and 0.5 eV too high on germanium. Barriers for holes were 0.7 eV too high on average, and Al₂O₃'s and HfO₂'s on silicon 0.9 to 2.3 eV too high. Nine of the alloy channels weren't compared, SiGe among them. The channel's gap, which the barrier for electrons subtracts, is unchecked, as are the density, the permittivity and the bonds.", "properties": {}}, "caveats": ["The potential feels no long-range field, and it sets where the ions near the interface end up, and so the interface's dipole. Melting eight pairs again in r²SCAN moved their mean barriers by up to 0.7 eV, and the standard errors leave that out.", "A stack has a gap if r²SCAN gives it over 0.3 eV at its one k-point. The others are averaged in, and the mean is unsound if they are the majority.", "By our own rule, a cell is partly crystallised if its cations' strongest Bragg peak is over half a perfect crystal's. Glassy ones have 0.15 to 0.4 of it, and some lie between.", "The hybrid's gaps of these glasses can miss those of real films by about 2 eV either way. Silica's is 9.9 eV against a measured 8.9 (Afanas'ev and Stesmans, 2000)."], "against_photoemission": "This very pair wasn't compared. In the check's Si₀.₆Hf₀.₄O₂ on Si, the insulator's conduction edge over the channel's valence edge is 0.28 eV above one group's measured value, and the barrier for holes is 1.22 eV above one group's measured value. In the check's SiO₂ on Si, the insulator's conduction edge over the channel's valence edge is 0.11 eV below the median of 3 series of measurements (whose values span 0.2 eV), and the barrier for holes is 1.13 eV above the median of 5 series of measurements (whose values span 0.5 eV). In the check's TiO₂ on Si, the barrier for holes is 1.13 eV above one group's measured value. This design may miss by another amount.", "this_stack": {"electron_barrier_ev": null, "hole_barrier_ev": null, "r2scan_gap_at_one_k_point_ev": 0.067}, "mean_of_all_stacks": {"electron_barrier_ev": null, "hole_barrier_ev": null, "percent_with_a_gap": 40.0}, "partly_crystallised": false, "strongest_bragg_peak_of_the_cations": 0.197, "mean_atom_of_the_channel_faces": {"bonds_to_insulator_anions": 2.062, "bonds_to_insulator_cations": 0.0, "bonds_along_the_face": 0.0, "share_with_under_four_bonds": 0.0}, "largest_force_left_ev_angstrom": 0.064, "quench_ps": 13.8, "structure_from_learned_potential": {"lattice_angstrom": [[10.88, 0.0, 0.0], [0.0, 10.88, 0.0], [0.0, 0.0, 32.628]], "sites_fractional": [["Si", 0.9758, 0.9847, 0.4153], ["Si", 0.2864, 0.273, 0.4136], ["Si", 0.0133, 0.5224, 0.4126], ["Si", 0.2302, 0.7141, 0.422], ["Si", 0.5388, 0.005, 0.4365], ["Si", 0.721, 0.2322, 0.4193], ["Si", 0.4972, 0.4723, 0.415], ["Si", 0.7821, 0.7641, 0.4132], ["Si", 0.1297, 0.3754, 0.376], ["Si", 0.39, 0.1183, 0.3762], ["Si", 0.1328, 0.8748, 0.3799], ["Si", 0.3784, 0.6201, 0.3783], ["Si", 0.6239, 0.364, 0.3712], ["Si", 0.8707, 0.1308, 0.3768], ["Si", 0.6192, 0.8758, 0.38], ["Si", 0.8813, 0.628, 0.3689], ["Si", 0.0006, 0.2512, 0.3348], ["Si", 0.2536, 0.0017, 0.3359], ["Si", 0.0092, 0.7584, 0.3325], ["Si", 0.252, 0.5015, 0.3339], ["Si", 0.4964, 0.2441, 0.3313], ["Si", 0.746, 0.9997, 0.3354], ["Si", 0.499, 0.7506, 0.336], ["Si", 0.7494, 0.4981, 0.3326], ["Si", 0.125, 0.125, 0.2918], ["Si", 0.375, 0.375, 0.2918], ["Si", 0.125, 0.625, 0.2918], ["Si", 0.375, 0.875, 0.2918], ["Si", 0.625, 0.125, 0.2918], ["Si", 0.875, 0.375, 0.2918], ["Si", 0.625, 0.625, 0.2918], ["Si", 0.875, 0.875, 0.2918], ["Si", 0.0, 0.0, 0.2501], ["Si", 0.25, 0.25, 0.2501], ["Si", 0.0, 0.5, 0.2501], ["Si", 0.25, 0.75, 0.2501], ["Si", 0.5, 0.0, 0.2501], ["Si", 0.75, 0.25, 0.2501], ["Si", 0.5, 0.5, 0.2501], ["Si", 0.75, 0.75, 0.2501], ["Si", 0.125, 0.375, 0.2084], ["Si", 0.375, 0.125, 0.2084], ["Si", 0.125, 0.875, 0.2084], ["Si", 0.375, 0.625, 0.2084], ["Si", 0.625, 0.375, 0.2084], ["Si", 0.875, 0.125, 0.2084], ["Si", 0.625, 0.875, 0.2084], ["Si", 0.875, 0.625, 0.2084], ["Si", 0.0, 0.25, 0.1667], ["Si", 0.25, 0.0, 0.1667], ["Si", 0.0, 0.75, 0.1667], ["Si", 0.25, 0.5, 0.1667], ["Si", 0.5, 0.25, 0.1667], ["Si", 0.75, 0.0, 0.1667], ["Si", 0.5, 0.75, 0.1667], ["Si", 0.75, 0.5, 0.1667], ["Si", 0.125, 0.125, 0.125], ["Si", 0.375, 0.375, 0.125], ["Si", 0.125, 0.625, 0.125], ["Si", 0.375, 0.875, 0.125], ["Si", 0.625, 0.125, 0.125], ["Si", 0.875, 0.375, 0.125], ["Si", 0.625, 0.625, 0.125], ["Si", 0.875, 0.875, 0.125], ["Si", 0.9982, 0.0047, 0.0835], ["Si", 0.2451, 0.2557, 0.0841], ["Si", 0.9971, 0.5014, 0.0832], ["Si", 0.2491, 0.7534, 0.0822], ["Si", 0.497, 0.0033, 0.0835], ["Si", 0.7477, 0.2535, 0.0812], ["Si", 0.4984, 0.5015, 0.0824], ["Si", 0.75, 0.7513, 0.0855], ["Si", 0.1201, 0.3793, 0.041], ["Si", 0.3713, 0.1323, 0.0435], ["Si", 0.1249, 0.8834, 0.0414], ["Si", 0.3749, 0.63, 0.0402], ["Si", 0.6228, 0.3795, 0.0383], ["Si", 0.8785, 0.1319, 0.0401], ["Si", 0.629, 0.879, 0.0452], ["Si", 0.871, 0.6276, 0.0433], ["Si", 0.0189, 0.2402, 0.9959], ["Si", 0.227, 0.036, 0.0015], ["Si", 0.9763, 0.7739, 0.0041], ["Si", 0.2624, 0.4865, 0.0003], ["Si", 0.4676, 0.2752, 0.0002], ["Si", 0.7712, 0.9809, 0.0031], ["Si", 0.5283, 0.7389, 0.0033], ["Si", 0.7291, 0.5306, 0.9989], ["O", 0.9459, 0.4492, 0.8726], ["Si", 0.6312, 0.9679, 0.5957], ["O", 0.5048, 0.4144, 0.6681], ["Si", 0.2883, 0.1571, 0.7805], ["O", 0.2796, 0.7855, 0.7482], ["O", 0.3673, 0.2491, 0.5236], ["O", 0.403, 0.4031, 0.5931], ["Si", 0.3398, 0.6854, 0.5114], ["Ti", 0.5884, 0.8799, 0.756], ["Si", 0.0592, 0.2718, 0.759], ["O", 0.5283, 0.0019, 0.6307], ["O", 0.4818, 0.8259, 0.9662], ["O", 0.5571, 0.8817, 0.8095], ["Ti", 0.3567, 0.4308, 0.6447], ["O", 0.638, 0.604, 0.6504], ["Ti", 0.5663, 0.5339, 0.8725], ["Si", 0.3605, 0.6624, 0.7416], ["Ti", 0.8657, 0.3869, 0.9167], ["O", 0.101, 0.619, 0.7991], ["O", 0.0806, 0.2315, 0.7111], ["O", 0.7986, 0.6499, 0.5925], ["Ti", 0.1538, 0.6683, 0.9293], ["O", 0.8129, 0.4587, 0.7845], ["O", 0.6343, 0.8189, 0.6168], ["Si", 0.5142, 0.8633, 0.651], ["Si", 0.7893, 0.3112, 0.7781], ["O", 0.4914, 0.2243, 0.9537], ["O", 0.1968, 0.0155, 0.5186], ["O", 0.2766, 0.7756, 0.9307], ["O", 0.968, 0.2993, 0.9536], ["Ti", 0.0887, 0.9342, 0.6659], ["O", 0.7063, 0.791, 0.5294], ["O", 0.2648, 0.3031, 0.6625], ["O", 0.2239, 0.2101, 0.4545], ["Si", 0.0424, 0.7086, 0.8339], ["O", 0.4613, 0.4548, 0.8376], ["O", 0.2091, 0.5313, 0.9564], ["O", 0.9622, 0.8374, 0.5115], ["O", 0.0996, 0.4141, 0.7606], ["O", 0.3109, 0.1822, 0.7315], ["O", 0.595, 0.9062, 0.471], ["O", 0.7317, 0.7543, 0.747], ["Ti", 0.6591, 0.6151, 0.7657], ["Si", 0.3504, 0.3556, 0.841], ["O", 0.6628, 0.598, 0.8211], ["O", 0.9896, 0.9694, 0.6228], ["Ti", 0.8225, 0.8804, 0.7083], ["Si", 0.8658, 0.5334, 0.5686], ["O", 0.7611, 0.0165, 0.6822], ["Ti", 0.8204, 0.0549, 0.9122], ["O", 0.9194, 0.2015, 0.6214], ["O", 0.922, 0.2465, 0.7734], ["O", 0.627, 0.6362, 0.9865], ["O", 0.9571, 0.9946, 0.9118], ["O", 0.3019, 0.0144, 0.7928], ["Si", 0.5768, 0.8565, 0.5168], ["O", 0.5284, 0.6944, 0.8824], ["O", 0.3845, 0.5414, 0.5107], ["O", 0.7991, 0.479, 0.9591], ["O", 0.0091, 0.0416, 0.4604], ["O", 0.5533, 0.839, 0.6961], ["Ti", 0.875, 0.3612, 0.6246], ["Ti", 0.2368, 0.8626, 0.7968], ["Si", 0.6388, 0.476, 0.6769], ["O", 0.8967, 0.6812, 0.8358], ["O", 0.3889, 0.3753, 0.4309], ["O", 0.796, 0.3996, 0.5787], ["O", 0.9867, 0.913, 0.7091], ["O", 0.4574, 0.7701, 0.5237], ["O", 0.6441, 0.5033, 0.7249], ["O", 0.0314, 0.7177, 0.9622], ["O", 0.8747, 0.8768, 0.4247], ["O", 0.7283, 0.4767, 0.8818], ["O", 0.1448, 0.1903, 0.7887], ["O", 0.82, 0.7643, 0.6657], ["Si", 0.1828, 0.501, 0.7895], ["O", 0.1672, 0.7861, 0.6583], ["O", 0.7627, 0.0289, 0.5963], ["Ti", 0.3029, 0.1219, 0.4931], ["O", 0.3051, 0.5436, 0.7644], ["O", 0.562, 0.231, 0.8774], ["O", 0.3023, 0.9933, 0.9611], ["O", 0.785, 0.6864, 0.4581], ["O", 0.7473, 0.9721, 0.7555], ["Si", 0.6954, 0.1935, 0.8614], ["O", 0.7237, 0.0488, 0.8634], ["Ti", 0.0323, 0.9897, 0.5121], ["O", 0.3949, 0.7904, 0.6346], ["Ti", 0.6823, 0.0991, 0.7248], ["O", 0.3297, 0.7819, 0.8326], ["O", 0.1971, 0.0612, 0.671], ["O", 0.9545, 0.079, 0.5516], ["Ti", 0.8439, 0.7198, 0.5107], ["O", 0.7965, 0.2368, 0.8978], ["O", 0.5984, 0.5169, 0.4496], ["Si", 0.9073, 0.0702, 0.5984], ["O", 0.1828, 0.4386, 0.5522], ["O", 0.4333, 0.9341, 0.8959], ["O", 0.517, 0.4423, 0.9174], ["O", 0.2289, 0.6871, 0.5461], ["O", 0.7867, 0.5433, 0.5217], ["O", 0.7224, 0.2638, 0.8193], ["Ti", 0.3457, 0.4037, 0.5408], ["O", 0.5681, 0.9663, 0.5514], ["Si", 0.3745, 0.8845, 0.9383], ["Ti", 0.76, 0.4844, 0.468], ["O", 0.5375, 0.0369, 0.7388], ["O", 0.8692, 0.8712, 0.9924], ["O", 0.3734, 0.2458, 0.8078], ["O", 0.3637, 0.3801, 0.9918], ["O", 0.2497, 0.5811, 0.6245], ["O", 0.7585, 0.3963, 0.6629], ["O", 0.1024, 0.6722, 0.8773], ["O", 0.0815, 0.8444, 0.8172], ["O", 0.1158, 0.6189, 0.4311], ["O", 0.9204, 0.4811, 0.4492], ["Si", 0.7323, 0.7038, 0.6322], ["O", 0.6324, 0.1224, 0.4364], ["O", 0.2237, 0.4271, 0.83], ["O", 0.7251, 0.0338, 0.9598], ["O", 0.9799, 0.4919, 0.6066], ["O", 0.7483, 0.3186, 0.4598], ["O", 0.3434, 0.302, 0.8877], ["Ti", 0.4755, 0.8271, 0.8554], ["O", 0.4147, 0.0397, 0.4638], ["O", 0.3459, 0.6283, 0.692], ["O", 0.1254, 0.1369, 0.9865], ["O", 0.9794, 0.6141, 0.545], ["O", 0.7103, 0.2594, 0.7398], ["Si", 0.4768, 0.2999, 0.911], ["Ti", 0.1298, 0.5773, 0.5731], ["Si", 0.2866, 0.702, 0.6526], ["O", 0.289, 0.7374, 0.4678], ["Ti", 0.8283, 0.5285, 0.8386], ["Si", 0.2159, 0.1939, 0.6933], ["O", 0.5007, 0.6898, 0.7576]]}, "structure_after_r2scan": {"lattice_angstrom": [[10.88, 0.0, 0.0], [0.0, 10.88, 0.0], [0.0, 0.0, 32.628]], "sites_fractional": [["Si", 0.9752, 0.9815, 0.4137], ["Si", 0.2872, 0.2697, 0.4126], ["Si", 0.0131, 0.5204, 0.4118], ["Si", 0.2285, 0.711, 0.4205], ["Si", 0.5352, 0.9998, 0.4332], ["Si", 0.7181, 0.2266, 0.4183], ["Si", 0.4958, 0.4687, 0.4139], ["Si", 0.7832, 0.7615, 0.4119], ["Si", 0.1293, 0.3722, 0.3762], ["Si", 0.3906, 0.1152, 0.376], ["Si", 0.134, 0.8733, 0.3796], ["Si", 0.3774, 0.6179, 0.3779], ["Si", 0.6238, 0.3615, 0.3708], ["Si", 0.8699, 0.1289, 0.3764], ["Si", 0.6192, 0.8711, 0.3794], ["Si", 0.8823, 0.6254, 0.368], ["Si", 0.9997, 0.2502, 0.3345], ["Si", 0.2534, 0.0011, 0.3353], ["Si", 0.009, 0.758, 0.3322], ["Si", 0.2505, 0.4994, 0.3337], ["Si", 0.4955, 0.2426, 0.331], ["Si", 0.745, 0.9981, 0.3351], ["Si", 0.4977, 0.7488, 0.3354], ["Si", 0.7485, 0.4965, 0.3323], ["Si", 0.125, 0.125, 0.2918], ["Si", 0.375, 0.375, 0.2918], ["Si", 0.125, 0.625, 0.2918], ["Si", 0.375, 0.875, 0.2918], ["Si", 0.625, 0.125, 0.2918], ["Si", 0.875, 0.375, 0.2918], ["Si", 0.625, 0.625, 0.2918], ["Si", 0.875, 0.875, 0.2918], ["Si", 0.0, 0.0, 0.2501], ["Si", 0.25, 0.25, 0.2501], ["Si", 0.0, 0.5, 0.2501], ["Si", 0.25, 0.75, 0.2501], ["Si", 0.5, 0.0, 0.2501], ["Si", 0.75, 0.25, 0.2501], ["Si", 0.5, 0.5, 0.2501], ["Si", 0.75, 0.75, 0.2501], ["Si", 0.125, 0.375, 0.2084], ["Si", 0.375, 0.125, 0.2084], ["Si", 0.125, 0.875, 0.2084], ["Si", 0.375, 0.625, 0.2084], ["Si", 0.625, 0.375, 0.2084], ["Si", 0.875, 0.125, 0.2084], ["Si", 0.625, 0.875, 0.2084], ["Si", 0.875, 0.625, 0.2084], ["Si", 0.0, 0.25, 0.1667], ["Si", 0.25, 0.0, 0.1667], ["Si", 0.0, 0.75, 0.1667], ["Si", 0.25, 0.5, 0.1667], ["Si", 0.5, 0.25, 0.1667], ["Si", 0.75, 0.0, 0.1667], ["Si", 0.5, 0.75, 0.1667], ["Si", 0.75, 0.5, 0.1667], ["Si", 0.125, 0.125, 0.125], ["Si", 0.375, 0.375, 0.125], ["Si", 0.125, 0.625, 0.125], ["Si", 0.375, 0.875, 0.125], ["Si", 0.625, 0.125, 0.125], ["Si", 0.875, 0.375, 0.125], ["Si", 0.625, 0.625, 0.125], ["Si", 0.875, 0.875, 0.125], ["Si", 0.0003, 0.0026, 0.0838], ["Si", 0.2464, 0.254, 0.0839], ["Si", 0.9978, 0.4998, 0.0832], ["Si", 0.2502, 0.752, 0.0823], ["Si", 0.4971, 0.0022, 0.0836], ["Si", 0.748, 0.2528, 0.0815], ["Si", 0.499, 0.4996, 0.0822], ["Si", 0.7506, 0.749, 0.0853], ["Si", 0.1198, 0.3764, 0.0408], ["Si", 0.3713, 0.1292, 0.0427], ["Si", 0.1256, 0.8802, 0.041], ["Si", 0.3745, 0.6273, 0.04], ["Si", 0.6212, 0.3748, 0.0376], ["Si", 0.8782, 0.1288, 0.0413], ["Si", 0.626, 0.8754, 0.0453], ["Si", 0.8704, 0.6226, 0.0426], ["Si", 0.019, 0.2336, 0.9974], ["Si", 0.2268, 0.0322, 0.0012], ["Si", 0.9748, 0.7712, 0.005], ["Si", 0.2627, 0.4829, 0.0006], ["Si", 0.4652, 0.2717, 0.9989], ["Si", 0.771, 0.9774, 0.0054], ["Si", 0.5278, 0.7344, 0.0031], ["Si", 0.7263, 0.5258, 0.9987], ["O", 0.9388, 0.4382, 0.8748], ["Si", 0.6157, 0.955, 0.5938], ["O", 0.4965, 0.4066, 0.6671], ["Si", 0.2803, 0.1391, 0.7737], ["O", 0.2486, 0.767, 0.7476], ["O", 0.3672, 0.2356, 0.5223], ["O", 0.4072, 0.4019, 0.5883], ["Si", 0.3422, 0.6739, 0.5081], ["Ti", 0.572, 0.8773, 0.7531], ["Si", 0.0493, 0.2525, 0.7515], ["O", 0.511, 0.9891, 0.6282], ["O", 0.4804, 0.817, 0.9647], ["O", 0.5435, 0.8682, 0.8063], ["Ti", 0.3533, 0.4156, 0.639], ["O", 0.6287, 0.5964, 0.6508], ["Ti", 0.5563, 0.5155, 0.8673], ["Si", 0.334, 0.6482, 0.7399], ["Ti", 0.8587, 0.3712, 0.9183], ["O", 0.0843, 0.596, 0.8003], ["O", 0.0778, 0.2242, 0.7033], ["O", 0.792, 0.6419, 0.5933], ["Ti", 0.1474, 0.6629, 0.9299], ["O", 0.8259, 0.4232, 0.789], ["O", 0.6193, 0.807, 0.6159], ["Si", 0.4947, 0.8518, 0.6488], ["Si", 0.7877, 0.2843, 0.7779], ["O", 0.4876, 0.2179, 0.952], ["O", 0.1901, 0.0105, 0.518], ["O", 0.2707, 0.7704, 0.9301], ["O", 0.9625, 0.2913, 0.9549], ["Ti", 0.0738, 0.9202, 0.6626], ["O", 0.7094, 0.7911, 0.5288], ["O", 0.2629, 0.2818, 0.6542], ["O", 0.224, 0.2051, 0.4534], ["Si", 0.0306, 0.6913, 0.8347], ["O", 0.4523, 0.4345, 0.832], ["O", 0.2056, 0.5282, 0.9568], ["O", 0.9678, 0.8278, 0.508], ["O", 0.0812, 0.3955, 0.7584], ["O", 0.3046, 0.1659, 0.7249], ["O", 0.5935, 0.9015, 0.4691], ["O", 0.7091, 0.7534, 0.7439], ["Ti", 0.6315, 0.6141, 0.7627], ["Si", 0.3427, 0.3338, 0.8365], ["O", 0.6565, 0.5767, 0.815], ["O", 0.9729, 0.9569, 0.6204], ["Ti", 0.8108, 0.8777, 0.7075], ["Si", 0.8593, 0.5283, 0.5678], ["O", 0.7468, 0.0105, 0.6812], ["Ti", 0.8193, 0.037, 0.9144], ["O", 0.9032, 0.19, 0.6181], ["O", 0.9107, 0.215, 0.7616], ["O", 0.6262, 0.6325, 0.9856], ["O", 0.9547, 0.9726, 0.913], ["O", 0.2948, 0.9969, 0.7864], ["Si", 0.5769, 0.8475, 0.5141], ["O", 0.5191, 0.6779, 0.8766], ["O", 0.3813, 0.5291, 0.5051], ["O", 0.7881, 0.4713, 0.957], ["O", 0.0071, 0.0411, 0.4589], ["O", 0.5249, 0.8325, 0.695], ["Ti", 0.8635, 0.3513, 0.6218], ["Ti", 0.2206, 0.8498, 0.7959], ["Si", 0.6309, 0.4667, 0.6761], ["O", 0.8844, 0.6665, 0.8367], ["O", 0.3895, 0.3705, 0.4306], ["O", 0.7825, 0.3956, 0.5772], ["O", 0.976, 0.9086, 0.7074], ["O", 0.4642, 0.7517, 0.5205], ["O", 0.6429, 0.4957, 0.7244], ["O", 0.0258, 0.7143, 0.9621], ["O", 0.8751, 0.8739, 0.4242], ["O", 0.7154, 0.4544, 0.8777], ["O", 0.1354, 0.169, 0.7805], ["O", 0.8057, 0.7627, 0.665], ["Si", 0.1653, 0.4797, 0.788], ["O", 0.149, 0.77, 0.6543], ["O", 0.7468, 0.0164, 0.5955], ["Ti", 0.2998, 0.1117, 0.4913], ["O", 0.284, 0.5258, 0.7617], ["O", 0.5625, 0.2182, 0.8751], ["O", 0.3028, 0.9884, 0.9607], ["O", 0.7807, 0.6854, 0.457], ["O", 0.7332, 0.9686, 0.7546], ["Si", 0.6953, 0.1689, 0.8623], ["O", 0.7163, 0.0238, 0.8672], ["Ti", 0.0278, 0.984, 0.5098], ["O", 0.3789, 0.7758, 0.6314], ["Ti", 0.6704, 0.0952, 0.7242], ["O", 0.3163, 0.7713, 0.8312], ["O", 0.187, 0.0432, 0.666], ["O", 0.9379, 0.0659, 0.5488], ["Ti", 0.8444, 0.7159, 0.5084], ["O", 0.796, 0.2181, 0.8974], ["O", 0.5984, 0.513, 0.4484], ["Si", 0.8913, 0.0582, 0.5954], ["O", 0.1815, 0.4266, 0.5486], ["O", 0.4281, 0.9213, 0.8943], ["O", 0.5031, 0.4299, 0.912], ["O", 0.233, 0.6753, 0.5436], ["O", 0.785, 0.5413, 0.5207], ["O", 0.7322, 0.2187, 0.8178], ["Ti", 0.3434, 0.3928, 0.5362], ["O", 0.5549, 0.9538, 0.5494], ["Si", 0.3711, 0.8767, 0.9381], ["Ti", 0.7573, 0.4768, 0.4669], ["O", 0.5237, 0.0346, 0.7364], ["O", 0.8678, 0.8685, 0.9931], ["O", 0.3633, 0.2269, 0.8021], ["O", 0.3638, 0.3781, 0.9893], ["O", 0.2417, 0.5648, 0.6221], ["O", 0.7489, 0.3864, 0.6615], ["O", 0.0956, 0.6586, 0.8774], ["O", 0.0674, 0.8266, 0.8166], ["O", 0.1139, 0.6174, 0.4312], ["O", 0.9173, 0.4796, 0.4478], ["Si", 0.721, 0.6963, 0.6318], ["O", 0.6291, 0.1181, 0.4359], ["O", 0.2129, 0.4017, 0.8268], ["O", 0.7251, 0.0322, 0.962], ["O", 0.9711, 0.4772, 0.6046], ["O", 0.748, 0.3121, 0.4591], ["O", 0.3406, 0.2779, 0.8829], ["Ti", 0.4638, 0.815, 0.8535], ["O", 0.4099, 0.0288, 0.4617], ["O", 0.3275, 0.6199, 0.6904], ["O", 0.1251, 0.1323, 0.9853], ["O", 0.9754, 0.6092, 0.5452], ["O", 0.6909, 0.2541, 0.7412], ["Si", 0.4714, 0.2839, 0.9079], ["Ti", 0.13, 0.5677, 0.5695], ["Si", 0.2709, 0.6876, 0.6499], ["O", 0.2898, 0.735, 0.4662], ["Ti", 0.8253, 0.5085, 0.8385], ["Si", 0.2112, 0.1786, 0.6862], ["O", 0.4736, 0.6779, 0.7559]]}, "definitions": "The barrier for holes is the channel's valence edge less the insulator's, and that for electrons is the insulator's conduction edge less the channel's. By our own rule, the glass's valence edge passes over one filled level for every 20 anions, which in oxides usually puts it 0.2 to 0.7 eV under the highest, and with nitrogen can put it further. Its conduction edge passes over up to as many empty levels that are spread over fewer than ten atoms.", "notes_on_the_results": {"why_null": "Most of this design's stacks have no gap, so charge can cross their interfaces and pin the line-up. The mean barriers are left null, as are those of each stack with no gap."}, "run_times": ["r²SCAN and HSE06 on the channel's crystal in our DFT code (8 atoms): 26 s on 16 vCPUs (Intel Xeon).", "melt, quench and vibrations of the glass with PET-MAD, 6 runs (108 atoms): 1,523 to 1,794 s each on 4 vCPUs (AMD EPYC).", "r²SCAN relaxation of the glass in our DFT code, 6 runs (108 atoms): 120 to 545 s each on 16 vCPUs (AMD EPYC, Intel Xeon).", "levels of the glass in our DFT code, once with HSE06 and twice with dielectric-dependent PBE0, 6 runs (108 atoms): 301 to 599 s each on 16 vCPUs (AMD EPYC, Intel Xeon).", "melt and quench of the insulator on the channel with PET-MAD, 10 runs (224 atoms): 562 to 3,390 s each on 16 vCPUs (AMD EPYC, Intel Xeon).", "r²SCAN relaxation of the stack in our DFT code, 10 runs (224 atoms): 168 to 427 s each on 16 vCPUs (AMD EPYC, Intel Xeon)."]}